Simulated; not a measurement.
{"formula": "Eu2AlSbO7", "space_group": "Imma", "property": "orbital make-up of the electronic states", "method": {"name": "r²SCAN, with Löwdin's projections of the states", "program": "our DFT code", "known_error": "In our tests on 61 crystals, our DFT code and VASP agreed within 0.05 eV on a centre and 1 point on a share nine times in ten, but another choice of orbitals often changes a share by 10 to 60% of itself, and typically moves a centre by 0.1 eV, or by 0.3 for an early metal's d and 0.7 for a metal's p."}, "notes": ["Our DFT code projects the states on free atoms' orbitals, made orthogonal by Löwdin's method, and our own script averages over energy, so counts and shares are approximate.", "A shell's centre is the mean energy of the middle 80% of its filled states, over all its element's atoms, and its marks are the means around their 10% and 90% points. Its count includes its share of the bonds, so a formally empty shell has one too.", "What a shell has below the lowest energy that is counted, as in the 2s bands of N, O and F, is left out, so its count can be short.", "Energies are from the valence-band top, and states are counted down to −12 eV, or −17 for Sb 5s. A shell may have gaps between its marks, so its centre is a mean and needn't be a level. Weight in a distant band can pull a mark far out, and the centre too.", "The shares of the highest filled and the lowest empty state are means over any states that are degenerate with them. Those within 0.3 eV can differ, since a flatter band nearby can outweigh that state.", "The rest of the states lies in shells that aren't named, such as most elements' outer s, or in no orbital, as between the atoms. Most metals' empty p shells aren't projected on, so their neighbours' counts and shares take in part of that weight.", "The d shell of Eu is wide enough to take in part of the neighbours' states, so its weight in the filled states can be too high.", "These states are calculated without spin–orbit coupling, which would split Eu 4f and Sb 5p, and could mix or swap the make-up of the band edges.", "The remaining notes are on the crystal's structure and ground state.", "r²SCAN puts Eu's filled 4f levels too high, which narrows the gap of a compound of divalent Eu or closes it, and its volume can be 5% too small. It also binds trivalent Eu too weakly, by about 0.6 eV for each Eu atom beyond its usual error, in our test against measurement.", "The ground state's two gaps alone don't show whether spin–orbit coupling has inverted the bands.", "Beside the open 4f shell of trivalent Ce, Eu or Yb, the gap in r²SCAN usually opens at the 4f levels, and was 4 to 8 times too narrow in our tests on five oxides.", "r²SCAN can choose the wrong magnetic order, or give one to a crystal that really has none."], "caution": "The crystal's structure or ground state is in some doubt; see the notes after the results.", "values": {"filled_shells": {"Eu 5d": {"electrons_per_atom": 1.1, "centre_eV": -3.47, "lower_mark_eV": -5.3, "upper_mark_eV": -1.4}, "Eu 4f": {"electrons_per_atom": 6.2, "centre_eV": -1.22, "lower_mark_eV": -2.2, "upper_mark_eV": -0.5}, "Al 3p": {"electrons_per_atom": 0.7, "centre_eV": -3.91, "lower_mark_eV": -6.0, "upper_mark_eV": -1.8}, "Sb 5s": {"electrons_per_atom": 0.7, "centre_eV": -8.79, "lower_mark_eV": -9.6, "upper_mark_eV": -5.2}, "Sb 5p": {"electrons_per_atom": 1.1, "centre_eV": -5.58, "lower_mark_eV": -7.2, "upper_mark_eV": -3.4}, "O 2p": {"electrons_per_atom": 5.0, "centre_eV": -3.05, "lower_mark_eV": -5.7, "upper_mark_eV": -1.2}}, "shares_within_0.3_eV_of_the_valence_band_top_percent": {"Eu 4f": 53, "O 2p": 42, "Eu 5d": 2, "the rest": 2}, "shares_within_0.3_eV_of_the_conduction_band_bottom_percent": {"Eu 4f": 83, "O 2p": 13, "Eu 5d": 1, "the rest": 2}, "shares_of_the_highest_filled_state_percent": {"O 2p": 55, "Eu 4f": 41, "Eu 5d": 1, "Al 3p": 1, "the rest": 2}, "shares_of_the_lowest_empty_state_percent": {"Eu 4f": 89, "O 2p": 6, "Eu 5d": 2, "Sb 5p": 1, "the rest": 2}, "other_spins_edge_below_the_valence_band_top_eV": 0.54, "other_spins_edge_above_the_conduction_band_bottom_eV": 3.12, "top_and_bottom_have_opposite_spins": false}, "structure": {"cell": {"a": 7.198, "b": 7.271, "c": 10.166}, "sites": [["Eu", "4a", 0, 0, 0], ["Eu", "4c", 0.25, 0.25, 0.25], ["Al", "4d", 0.25, 0.25, 0.75], ["Sb", "4b", 0, 0, 0.5], ["O", "4e", 0, 0.25, 0.127], ["O", "4e", 0, 0.25, 0.4182], ["O", "4e", 0, 0.25, 0.8243], ["O", "16j", 0.2019, 0.0499, 0.6263]], "relaxed_in": "r²SCAN", "starting_structure": "a guess, made by putting other elements into another crystal's structure, and relaxing or resizing it with learned potentials"}, "ground_state": {"method": "r²SCAN", "program": "our DFT code", "energy_above_hull_meV_per_atom": 0, "magnetic_order": "ferromagnetic"}, "notes_on_the_results": {"notes": ["The remaining notes are on the crystal's structure and ground state.", "Its Eu has a moment of about 6 μB, which marks it as trivalent, or nearly so. The real trivalent ion has no moment in its ground state, since its orbital moment, which is left out here, cancels its spin. r²SCAN also puts its one empty majority-spin 4f level at or just above the Fermi level, which closes any real gap or makes it far too narrow."]}, "run_times": {"this_property": ["Our DFT code, r²SCAN single point with density of states (22 atoms, 6×6×6 k-mesh, 10×10×10 k-mesh for the density of states, spin-polarised): 2.9 min on 16 vCPUs (Intel Xeon)."]}}